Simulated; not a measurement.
{"series": "Loss of SiMe3 from Ga(SiMe3)Z2 as a radical, in the gas", "what_changes": "the ligand Z, which stays", "about": "These values are gathered from the members' own records, and the series may have further members that aren't given here. A pair of members is compared in the methods that have both. The methods disagree on it if two put it in opposite orders, each by more than any stated margin, and it's otherwise too close to tell if one is within that margin. Signs are counted likewise. A percentage is null where the mean size is within the margin. Agreement between methods doesn't show that they're right.", "quantities": [{"quantity": "the reaction's enthalpy at 298 K, in kJ/mol", "methods_and_checks": ["Single points, in Gaussian bases, on PBE0-D3(BJ) structures, with shared vibrational and spin–orbit terms. CCSD(T) is in a triple-zeta basis, with MP2's correction to quadruple zeta. A member may never have been made. The check that follows covers only the members that are marked as within it. On 36 measured main-group bond enthalpies (nearly all to H, halogens or alkyls, and none of them to Ga or In), ωB97M-V is off by a mean of 10 kJ/mol (3.1%), and passes the marks that were set beforehand."], "members": [{"member": "GaH2(SiMe3) (Z = H)", "ωB97M-V": 289.1, "PBE0-D3(BJ)": 276.8, "r²SCAN-D4": 267.6, "ωB97M(2)": 290.2, "CCSD(T)": 291.6}, {"member": "GaMe2(SiMe3) (Z = Me)", "ωB97M-V": 287.1, "PBE0-D3(BJ)": 274.0, "r²SCAN-D4": 263.9, "ωB97M(2)": 288.0, "CCSD(T)": 289.7}, {"member": "Ga(SiMe3)Cl2 (Z = Cl)", "ωB97M-V": 308.0, "PBE0-D3(BJ)": 294.4, "r²SCAN-D4": 285.3, "ωB97M(2)": 309.0, "CCSD(T)": 310.0}], "agreement": {"margin": 4.0, "all methods": {"on_each_member's_sign": {"agree": 3, "disagree": 0}, "on_each_pair's_order": {"agree": 2, "disagree": 0, "too_close_to_tell": 1}}, "PBE0-D3(BJ) against ωB97M-V": {"on_each_member's_sign": {"agree": 3, "disagree": 0}, "on_each_pair's_order": {"agree": 2, "disagree": 0, "too_close_to_tell": 1}, "mean_difference": -13.0, "mean_absolute_difference_as_percent_of_the_mean_size": 4.4, "mean_absolute_difference_in_changes_between_members_as_percent_of_their_mean_size": 6.2}, "r²SCAN-D4 against ωB97M-V": {"on_each_member's_sign": {"agree": 3, "disagree": 0}, "on_each_pair's_order": {"agree": 2, "disagree": 0, "too_close_to_tell": 1}, "mean_difference": -22.5, "mean_absolute_difference_as_percent_of_the_mean_size": 7.6, "mean_absolute_difference_in_changes_between_members_as_percent_of_their_mean_size": 8.1}, "ωB97M(2) against ωB97M-V": {"on_each_member's_sign": {"agree": 3, "disagree": 0}, "on_each_pair's_order": {"agree": 2, "disagree": 0, "too_close_to_tell": 1}, "mean_difference": 1.0, "mean_absolute_difference_as_percent_of_the_mean_size": 0.3, "mean_absolute_difference_in_changes_between_members_as_percent_of_their_mean_size": 1.0}, "CCSD(T) against ωB97M-V": {"on_each_member's_sign": {"agree": 3, "disagree": 0}, "on_each_pair's_order": {"agree": 2, "disagree": 0, "too_close_to_tell": 1}, "mean_difference": 2.37, "mean_absolute_difference_as_percent_of_the_mean_size": 0.8, "mean_absolute_difference_in_changes_between_members_as_percent_of_their_mean_size": 2.9}}}, {"quantity": "the length of the bond that breaks, in Å", "methods_and_checks": ["Relaxed in PBE0-D3(BJ), in the DFT code. On 33 measured gas-phase bond lengths, PBE0-D3(BJ) is off by a mean of 0.009 Å (0.5%), and passes the marks that were set beforehand."], "members": [{"member": "GaH2(SiMe3) (Z = H)", "PBE0-D3(BJ)": 2.412}, {"member": "GaMe2(SiMe3) (Z = Me)", "PBE0-D3(BJ)": 2.415}, {"member": "Ga(SiMe3)Cl2 (Z = Cl)", "PBE0-D3(BJ)": 2.4}]}]}